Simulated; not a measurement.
{"formula": "Fe2Co3Al", "space_group": "Cmmm", "property": "optical response and colour of a metal", "method": {"name": "r²SCAN", "program": "dft", "known_error": "In our tests on 21 metals, its reflectance near 633 nm missed the measured one by 4 percentage points in the median, but by 19 to 28 in copper, TiN and AuAl₂, and in an earlier test by 38 in VN."}, "notes": ["The spectrum is that of independent particles, without local fields or spin–orbit coupling. The free electrons' damping isn't calculated, but taken as 0.1 eV. The transitions between bands are smeared by 0.1 eV, and their lifetimes, which would smooth peaks and dips, are left out.", "A reflectance is a flat surface's at normal incidence, and the colour is that of its mirror reflection in daylight. They and ε are means over polarisations. The film is free-standing and has that mean ε, and the sunlight is AM1.5G. The sphere is far smaller than the wavelength, and a value for a range is a mean over photon energy. The dip is the lowest clear local minimum from 390 to 750 nm, and its place is only rough.", "These are the figures of the magnetic order that is given, and can change much with that order. The plasma energy and colour can be far off if the moments are false.", "The lowest plasmon is taken as the first energy at which ε₁ rises through zero with an ε₂ under 2, or under 5 if that zero is sharp. The strongest peak of energy loss can lie far higher. Over 8 eV ε₁ often grazes zero, so the plasmon can be many eV wide, and another zero could have counted. Its energy hasn't been tested against measurement.", "The remaining notes are on the crystal's structure and ground state.", "r²SCAN puts the magnetic metals Cr, Fe and Co too low in energy beside many of their compounds, so one that has been made can seem unstable, most of all where that element is among its competing phases.", "r²SCAN can give a metal moments that are too large, or that the real one lacks, and can choose the wrong order."], "values": {"unscreened_plasma_energy_of_free_electrons_eV": 5.58, "least_unscreened_plasma_energy_over_polarisations_eV": 5.4, "polarisation_of_plasmon_and_onset": "none, as they are those of the mean ε", "lowest_plasmon_eV": 17.44, "interband_onset_eV": null, "reflectance_percent": {"450 nm": 53, "550 nm": 55, "633 nm": 55, "650 nm": 56}, "permittivity_at_633_nm": {"ε1": 1.2, "ε2": 23}, "dip_in_reflectance": {"wavelength_nm": 410, "reflectance_percent": 52}, "interband_ε2": {"0.5 eV": 19, "0.75 eV": 14, "1 eV": 13, "1.25 eV": 17, "1.5 eV": 25, "2 eV": 22, "3 eV": 17, "5 eV": 5.7}, "colour_CIELAB": {"L*": 79, "a*": -2, "b*": 1, "C*": 2}, "sunlight_absorbed_by_an_opaque_piece_percent": 42, "daylight_through_a_10_nm_film_percent": 20, "width_of_hyperbolic_range_eV": 0.0, "absorption_of_a_small_sphere_in_water_um2_per_um3": {"400 to 700 nm": 13, "700 to 1350 nm": 5.8}, "mean_interband_ε2_from_800_to_2500_nm": 17}, "structure": {"cell": {"a": 4.004, "b": 12.03, "c": 2.846}, "sites": [["Fe", "4i", 0, 0.3352, 0], ["Co", "2c", 0.5, 0, 0.5], ["Co", "4j", 0, 0.1711, 0.5], ["Al", "2a", 0, 0, 0]], "relaxed_in": "r²SCAN", "starting_structure": "a calculated one from the Alexandria database"}, "ground_state": {"method": "r²SCAN", "program": "dft", "energy_above_hull_meV_per_atom": 16, "magnetic_order": "ferromagnetic"}, "notes_on_the_results": {"notes": ["The free electrons' plasma energy is 5.58 eV (5.9 along a, 5.4 along b and 5.5 along c). The mean ε₁ first rises through zero at 1.12 eV, but with an ε₂ of 16 that is too damped to count as a plasmon. The lowest zero that is sharp, or has little loss, is the plasmon at 17.44 eV.", "Up to 8 eV, the mean ε₂ of the transitions between bands has local peaks of 26 at 1.7 eV and 8.1 at 6.8 eV. It is already over 1 at 0.3 eV, the lowest energy that is looked at, so no onset is given. A clear window, in which it stays under 1 just above the plasmon, is looked for only where the plasmon lies under 5 eV.", "At 633 nm, by axis, ε is −1.3 + 22i along a, 1.1 + 22i along b and 3.8 + 23i along c. Depending on the polarisation, it reflects 56% along a, 55% along b and 54% along c, a contrast of 3 points by the unrounded values.", "Between 0.5 and 5 eV, a small sphere of it in water absorbs with its most prominent peak at 1.08 eV, where its cross-section for each volume is 7.6 μm² per μm³ and ε is −3.1 + 12i for the polarisation that absorbs most. By 5 eV that cross-section has risen further, to 89. The sphere's plasmon needs ε₁ near −3.5 and a small ε₂.", "From 5.98 eV to 6.28 eV, ε₁ is negative for one polarisation and positive for another, and that is the widest of several such stretches. But to count as hyperbolic it has to be larger in size than ε₂ in both, and no such range is 0.05 eV wide. Within that stretch it comes nearest at 6.10 eV, where ε is −0.15 + 4.4i along a, −0.47 + 4.4i along b and 0.45 + 4.1i along c."]}, "run_times": {"this_property": ["r²SCAN single point with independent-particle optics (6 atoms, 1,152 k-points, 48 empty bands, spin-polarised): 23 min on 4 vCPUs (AMD EPYC)."]}}